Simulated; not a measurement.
{"formula": "In3Te4", "space_group": "C2/m", "property": "Bader charges", "method": {"name": "r²SCAN+rVV10, with Bader's analysis of the density", "program": "our DFT code", "known_error": "In our tests on over 100 crystals, our DFT code's and VASP's mean charges of an element differed by 0.01 e in the median, and by about 0.3 e at most, in perchlorates, where our DFT code's match a calculation with all the electrons."}, "notes": ["Sites are numbered by element in the order of the structure's list, and are given only where an element's atoms differ by 0.05 e or more.", "A Bader charge is not an oxidation state: in a salt it's usually smaller, and in an alloy it also counts how the atoms share the space.", "Our own script averages the atoms' charges, and gives any maximum of the density on a bond between two like atoms of a non-metal or metalloid to those atoms.", "Electrons between the atoms, as in an electride, count as an atom's unless the density has a maximum there.", "The values leave out spin–orbit coupling."], "caution": "The crystal's structure or ground state is in some doubt; see the notes after the results.", "values": {"mean_charges_e": {"In": 0.83, "Te": -0.62}, "charges_of_unlike_sites_e": {"In1": 0.78, "In2": 0.86}, "mean_basin_volumes_Å3": {"In": 20.7, "Te": 39.6}}, "structure": {"cell": {"a": 15.374, "b": 4.242, "c": 7.369, "beta": 113.42}, "sites": [["In", "2a", 0, 0, 0], ["In", "4i", 0.2661, 0, 0.2929], ["Te", "4i", 0.1181, 0, 0.4556], ["Te", "4i", 0.3635, 0, 0.0139]], "relaxed_in": "r²SCAN+rVV10", "starting_structure": "a calculated one from the Alexandria database"}, "ground_state": {"method": "r²SCAN+rVV10", "program": "our DFT code", "energy_above_hull_meV_per_atom": 63, "magnetic_order": "none"}, "notes_on_the_results": {"notes": ["The remaining notes are on the crystal's structure and ground state.", "Another structure of this formula, one from the Materials Project in space group R-3m, lies 39 meV per atom below the crystal."]}, "run_times": {"this_property": ["Our DFT code, r²SCAN+rVV10 single point with Bader charges (7 atoms, 432 k-points): 16 s on 16 vCPUs (AMD EPYC)."]}}